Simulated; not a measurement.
{"film": "amorphous In–Ga–Zn oxide (In:Ga:Zn = 3:1:2)", "defect": "none", "method": "Plane-wave PAW DFT in VASP 6.6.1, with the potentials In_d, Ga_d_GW, Zn, O and H, at 450 eV, in a periodic amorphous cell of about 72 metal atoms, made self-consistent at the one k-point (¼, ¼, ¼). Each run begins with a rough one in PBEsol, which in a charged cell gives a BRMIX warning, as it starts from neutral atoms. Every run is a single point at a structure that r²SCAN relaxed in our DFT code, in a cell that a learned potential had quenched. r²SCAN and LAK are meta-GGAs, and HSE06 is a screened hybrid. A shift is a core electron's binding energy, as XPS sees it, less its element's mean in the perfect cell. An initial-state shift has no hole, and is that of the depth of r²SCAN's 1s level, for the metals too. A shift with the hole comes from the cost in total energy of taking an electron from one atom's O 1s, In 3d, Ga 2p or Zn 2p shell and out of the cell, while the valence electrons relax, without spin, and the atoms and the other core electrons are held. That cost less the 1s level's depth is set against its mean over eight O, or two atoms of that metal, drawn at random from the perfect cell, and the difference is added to the initial-state shift. So a cell's drawn atoms of one element have the same mean shift in every method, and the methods' agreement on the metals is partly by construction. The crystals were relaxed in r²SCAN in VASP, and then run likewise. In, Ga and Zn count as bonded to O within 2.65, 2.35 and 2.5 Å, and to H within 2.45, 2.2 and 2.25, and H to O within 1.3.", "film's_making": "The film is modelled by 7 cubic, periodic and stoichiometric cells of 168 atoms, with no surface and no hydrogen of their own. A learned potential cooled each from a melt, at 10 K/ps from 1,900 to 700 K, at no pressure. 1 more of this film's cells was dropped for beginning to crystallise. r²SCAN relaxed the cells to zero pressure, though a cube keeps a shear stress of about 1 GPa, and aged them: it put a vacancy (neutral, and +2) or a proton at each O, or a hydride beside each metal atom, relaxed, undid that and relaxed again, and kept any form that was over 0.04 eV lower with no O–O or metal–metal bond. A wider search can still find lower ones. A sputtered or ALD film isn't made so, and its structure may differ.", "known_errors": "An initial-state shift can have the wrong sign beside a defect: in our first 450 or so defects, r²SCAN's hole added 0.4 to 1.0 eV at a hydroxyl, and took 0.3 to 1.0 eV from a metal with trapped electrons, 0.2 ± 0.1 from a hydride's metal and 0.1 ± 0.2 from an O beside a vacancy. Beside a charged defect that was alone, with no free carriers, the shifts would be roughly 0.2 eV higher for each positive charge and lower for each negative one, which can be 100% of them, and that isn't added. The few drawn atoms leave the zero of the shifts with a hole unsure by about 0.04 eV, or 8% of a shift of 0.5 eV. In five defects' cells, a cutoff of 600 eV or four k-points moved r²SCAN's shifts by at most 0.01 eV, or 2% of their mean size. Between gases, such shifts were within about 5% of those of PySCF with all electrons, though each metal had only two or three gases. No larger cell was tried, and no second code has repeated a film.", "lab_check": "Against hydroxyls' measured O 1s shifts in eight crystalline hydroxides and oxyhydroxides, r²SCAN's were 14% (0.16 eV) off on average, mostly too small, which passes our bar of 25%. LAK's and HSE06's were 12% off. In amorphous InGaZnO₄, ZnGa₂O₄ and ZnAl₂O₄, seven separations of O 1s from a metal's line, less the same in that metal's own oxide, were 92% (0.23 eV) off in r²SCAN, which misses that bar, though the sources themselves scatter by 0.1 to 0.3 eV. The shifts of metal–metal bonds in GaSe and InSe had the right sign and were 33% too small, but are too few for a test. No shift at a vacancy or a hydride was checked.", "series": "XPS shifts: perfect cells of amorphous In–Ga–Zn oxide (In:Ga:Zn = 3:1:2)", "cell": {"name": "cell 4", "atoms": "In36 Ga12 Zn24 O96", "side_Å": 12.93, "film's_density_g/cm³": 6.19}, "atoms": [{"line": "In 3d of atom 11", "neighbours": "O at 2.04, 2.05, 2.13, 2.26 and 2.26 Å; nearest metal Zn at 2.77 Å", "initial-state_shift_in_r²SCAN_eV": -0.27, "shift_with_the_hole_eV": {"r²SCAN": -0.25, "LAK": -0.28, "HSE06": -0.28}}, {"line": "In 3d of atom 26", "neighbours": "O at 2.11, 2.11, 2.13, 2.13 and 2.28 Å; nearest metal Zn at 3.02 Å", "initial-state_shift_in_r²SCAN_eV": 0.3, "shift_with_the_hole_eV": {"r²SCAN": 0.29, "LAK": 0.31, "HSE06": 0.31}}, {"line": "Ga 2p of atom 43", "neighbours": "O at 1.83, 1.92, 1.93, 1.98 and 2.17 Å; nearest metal In at 3.09 Å", "initial-state_shift_in_r²SCAN_eV": 0.06, "shift_with_the_hole_eV": {"r²SCAN": 0.02, "LAK": 0.03, "HSE06": 0.03}}, {"line": "Ga 2p of atom 44", "neighbours": "O at 1.87, 1.89, 1.91, 1.97 and 2.07 Å; nearest metal Ga at 2.95 Å", "initial-state_shift_in_r²SCAN_eV": -0.33, "shift_with_the_hole_eV": {"r²SCAN": -0.3, "LAK": -0.3, "HSE06": -0.3}}, {"line": "Zn 2p of atom 48", "neighbours": "O at 1.94, 1.96, 2.03, 2.18 and 2.48 Å; nearest metal In at 3.03 Å", "initial-state_shift_in_r²SCAN_eV": -0.19, "shift_with_the_hole_eV": {"r²SCAN": -0.14, "LAK": -0.12, "HSE06": -0.14}}, {"line": "Zn 2p of atom 62", "neighbours": "O at 1.92, 1.95, 1.96 and 2.00 Å; nearest metal Zn at 2.80 Å", "initial-state_shift_in_r²SCAN_eV": -0.07, "shift_with_the_hole_eV": {"r²SCAN": -0.11, "LAK": -0.13, "HSE06": -0.11}}, {"line": "O 1s of atom 74", "neighbours_(and_how_many_O_each_metal_has)": "Ga at 1.85 Å (4 O), In at 2.11 Å (5 O), In at 2.13 Å (6 O)", "initial-state_shift_in_r²SCAN_eV": -0.3, "shift_with_the_hole_eV": {"r²SCAN": -0.18, "LAK": -0.17, "HSE06": -0.18}}, {"line": "O 1s of atom 94", "neighbours_(and_how_many_O_each_metal_has)": "Zn at 2.01 Å (4 O), In at 2.14 Å (5 O), In at 2.21 Å (6 O), In at 2.23 Å (5 O)", "initial-state_shift_in_r²SCAN_eV": 0.48, "shift_with_the_hole_eV": {"r²SCAN": 0.27, "LAK": 0.28, "HSE06": 0.31}}, {"line": "O 1s of atom 96", "neighbours_(and_how_many_O_each_metal_has)": "In at 2.08 Å (6 O), In at 2.10 Å (5 O), In at 2.10 Å (5 O)", "initial-state_shift_in_r²SCAN_eV": -0.68, "shift_with_the_hole_eV": {"r²SCAN": -0.78, "LAK": -0.8, "HSE06": -0.79}}, {"line": "O 1s of atom 101", "neighbours_(and_how_many_O_each_metal_has)": "Ga at 1.88 Å (4 O), Zn at 1.94 Å (4 O), Ga at 2.07 Å (5 O)", "initial-state_shift_in_r²SCAN_eV": -0.07, "shift_with_the_hole_eV": {"r²SCAN": -0.01, "LAK": 0.0, "HSE06": -0.03}}, {"line": "O 1s of atom 111", "neighbours_(and_how_many_O_each_metal_has)": "Ga at 1.79 Å (4 O), Zn at 1.94 Å (4 O), Zn at 2.05 Å (4 O)", "initial-state_shift_in_r²SCAN_eV": -0.03, "shift_with_the_hole_eV": {"r²SCAN": 0.12, "LAK": 0.11, "HSE06": 0.1}}, {"line": "O 1s of atom 115", "neighbours_(and_how_many_O_each_metal_has)": "Zn at 1.96 Å (5 O), In at 2.05 Å (5 O), In at 2.07 Å (5 O)", "initial-state_shift_in_r²SCAN_eV": -0.7, "shift_with_the_hole_eV": {"r²SCAN": -0.79, "LAK": -0.81, "HSE06": -0.82}}, {"line": "O 1s of atom 137", "neighbours_(and_how_many_O_each_metal_has)": "In at 2.16 Å (5 O), In at 2.16 Å (5 O), Ga at 2.17 Å (5 O), In at 2.24 Å (6 O)", "initial-state_shift_in_r²SCAN_eV": -0.35, "shift_with_the_hole_eV": {"r²SCAN": -0.52, "LAK": -0.53, "HSE06": -0.5}}, {"line": "O 1s of atom 144", "neighbours_(and_how_many_O_each_metal_has)": "Ga at 1.82 Å (4 O), Ga at 1.84 Å (4 O), In at 2.27 Å (6 O)", "initial-state_shift_in_r²SCAN_eV": 0.31, "shift_with_the_hole_eV": {"r²SCAN": 0.54, "LAK": 0.59, "HSE06": 0.56}}], "initial-state_shifts_of_all_its_atoms_in_r²SCAN_eV": {"In": {"atoms": 36, "standard_deviation": 0.29, "least": -0.55, "most": 0.57, "mean_by_neighbours,_where_three_or_more_have_them": {"the 16 with 5 O": 0.14, "the 19 with 6 O": -0.14}}, "Ga": {"atoms": 12, "standard_deviation": 0.26, "least": -0.38, "most": 0.39, "mean_by_neighbours,_where_three_or_more_have_them": {"the 9 with 4 O": -0.01, "the 3 with 5 O": 0.04}}, "Zn": {"atoms": 24, "standard_deviation": 0.25, "least": -0.7, "most": 0.37, "mean_by_neighbours,_where_three_or_more_have_them": {"the 18 with 4 O": 0.1, "the 6 with 5 O": -0.29}}, "O": {"atoms": 96, "standard_deviation": 0.36, "least": -0.93, "most": 1.11, "mean_by_neighbours,_where_three_or_more_have_them": {"the 4 with Ga2Zn": -0.1, "the 3 with GaZn3": 0.35, "the 9 with In2Ga": -0.13, "the 6 with In2GaZn": 0.23, "the 5 with In2Zn": -0.55, "the 12 with In2Zn2": 0.03, "the 7 with In3": -0.33, "the 7 with In3Ga": 0.18, "the 16 with In3Zn": 0.04, "the 6 with In4": -0.02, "the 5 with InGaZn": -0.15, "the 4 with InGaZn2": 0.24, "the 5 with InZn3": 0.21}}}, "mean_binding_energy_of_O_1s_less_a_metal_line's,_less_the_same_in_its_crystalline_oxide_eV": {"In 3d, against In₂O₃": {"r²SCAN": 0.05, "LAK": 0.05, "HSE06": 0.02}, "Ga 2p, against β-Ga₂O₃": {"r²SCAN": -0.3, "LAK": -0.31, "HSE06": -0.3}, "Zn 2p, against ZnO": {"r²SCAN": -0.43, "LAK": -0.41, "HSE06": -0.38}}, "mean_seconds_for_one_hole_on_16_vCPUs,_with_the_last_two_starting_from_r²SCAN's_orbitals": {"the start in PBEsol": 266, "r²SCAN": 418, "LAK": 538, "HSE06": 2700}, "run_times": ["r²SCAN ground state, with core levels and field gradients, in VASP (168 atoms): 1,009 s on 16 vCPUs (Intel Xeon).", "single points with a core hole in r²SCAN, then LAK, then HSE06, in VASP, 14 runs (168 atoms): 2,628 to 6,016 s each on 16 vCPUs (AMD EPYC, Intel Xeon).", "LAK ground state, with core levels and field gradients, in VASP (168 atoms): 1,042 s on 16 vCPUs (Intel Xeon).", "HSE06 ground state, with core levels and field gradients, in VASP (168 atoms): 2,916 s on 16 vCPUs (Intel Xeon)."]}